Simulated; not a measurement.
{"formula": "LiFeF6", "space_group": "P4_2nm", "property": "relaxed structure and formation energy", "method": {"name": "r²SCAN+U (U = 2.5 eV on Fe)", "program": "dft", "known_error": "On oxides and halides with a U in our tests, it missed measured formation enthalpies by 0.03 eV per atom and volumes by 1% on average. Its competing phases and elements may have used any of our builds. Put on one zero, their energies agreed within 0.13 meV per atom in nine of ten, but about one magnetic run in fifty ended in another state."}, "notes": ["A learned potential took the relaxation's first steps, and DFT finished it. No distortion of lower symmetry was looked for, except any that an order of spins or orbitals brings, so the crystal may be unstable against one.", "The hull is built from a list of measured and predicted phases of these elements, in the same method. Most of those were relaxed by a learned potential and then loosely by DFT, which in a few left the potential's cell as it was.", "The energies of the metals with a U, and of O₂, F₂ and Cl₂, each have a shift that is fitted to measured formation enthalpies.", "In our tests on fluorides of Cr and Co, the method favoured the metal's higher valence by about 0.2 eV per metal atom, which bears on the energy above the hull.", "A label such as F1 counts that element's sites, in the structure's order.", "The formation energy is relative to bcc Li, Fe's fitted energy and F₂'s fitted energy.", "The relaxed crystal is itself among the listed phases, one from the Materials Project.", "In our tests on five chlorides and bromides, the gap in r²SCAN with a U was up to 1.5 eV too narrow. We have tested no fluoride, whose gap may be several eV too narrow.", "r²SCAN+U can choose the wrong magnetic order, or give one to a crystal that really has none."], "caution": "Some of these results are doubtful; see the notes after them.", "values": {"formation_energy_eV_per_atom": -2.179, "energy_above_hull_meV_per_atom": 9, "band_gap_eV": 2.23, "gap_is_direct": false, "least_direct_gap_eV": 2.53, "density_g_per_cm3": 3.2, "volume_Å3_per_atom": 11.48, "magnetic_order": "ferromagnetic", "kind_of_order_is_decided_in_this_method": false, "net_moment_μB_per_formula_unit": 3.0, "dimensions_of_bonding": 3, "is_polar": true, "nearest_neighbours_Å": {"Fe–F": 1.75, "Li–F": 1.97}, "neighbours": {"Li": "6 F (2 at 1.97, 2 at 2.04 and 2 at 2.08 Å) [LiF₆ octahedron, angles 70 to 103°]", "Fe": "6 F (2 at 1.75 and 4 at 1.76 Å) [FeF₆ octahedron]", "F1": "1 Fe at 1.76 Å and 1 Li at 2.08 Å", "F2": "1 Fe at 1.75 Å and 1 Li at 2.04 Å", "F3": "1 Fe at 1.76 Å and 1 Li at 1.97 Å"}, "shortest_distances_of_other_pairs_Å": {"Li–Fe": 2.98}, "lowest_mixture_of_other_formulas": [{"formula": "LiFeF5", "space_group": "C2/c", "share_of_atoms": 0.875, "formation_energy_eV_per_atom": -2.448, "structure_is_from": "the Materials Project"}, {"formula": "F2", "share_of_atoms": 0.125}], "energy_above_that_mixture_meV_per_atom": -36}, "structure": {"cell": {"a": 4.669, "c": 8.422}, "sites": [["Li", "2a", 0, 0, 0], ["Fe", "2a", 0, 0, 0.3539], ["F", "4c", 0.1816, 0.1816, 0.2016], ["F", "4c", 0.1904, 0.1904, 0.4992], ["F", "4c", 0.2341, 0.2341, 0.8544]], "relaxed_in": "r²SCAN+U (U = 2.5 eV on Fe)", "before_relaxation": {"source": "a calculated one from the Materials Project", "space_group": "P4_2nm", "cell": {"a": 4.625, "c": 8.347}, "sites": [["Li", "2a", 0, 0, 0], ["Fe", "2a", 0, 0, 0.3534], ["F", "4c", 0.1835, 0.1835, 0.1998], ["F", "4c", 0.192, 0.192, 0.5002], ["F", "4c", 0.2316, 0.2316, 0.8535]]}}, "notes_on_the_results": {"notes": ["In a separate calculation of its elastic constants at 0 K, a strain lowered the structure's energy, so it came out mechanically unstable. These values are for it undistorted.", "Through its 6 F, Li shares an edge with 1 Fe, and corners with 4 Fe. Through its 6 F, Fe shares an edge with 1 Li, and corners with 4 Li.", "The crystal lies 9 meV per atom above another structure of this formula, one built by analogy with a form of LiMnF₆, in space group R-3. That structure has a formation energy of −2.188 eV per atom and 11.3 Å³ per atom, and is listed with 8 atoms in its primitive cell. On its own mesh of k-points, that structure's gap is 2.5 eV in r²SCAN+U (a full calculation may find another magnetic order, and a gap that differs by about 1 eV).", "The magnetic order is undecided, since the lowest states are too close to rank with confidence.", "The gap depends on the order: in r²SCAN+U and on the same k-points, another state, with opposed spins and no net moment, has a gap that is 0.10 eV wider.", "Occupations of the d shells' natural orbitals, out of 1 for each spin, with U = 2.5 eV on Fe: Fe, majority 0.99 × 3, 0.59, 0.58 and minority 0.40, 0.39, 0.24, 0.23, 0.22.", "The band gap runs from the top of the valence bands at Γ in the minority spin to the bottom of the conduction bands at M in the other. The least direct gap within one spin lies at Γ."]}, "run_times": {"relaxation_and_ground_state": ["r²SCAN+U single point, 21 runs (spin-polarised): from 8 s (16 atoms, 36 k-points, light settings) to 2.5 min (32 atoms, 128 k-points) on 4 vCPUs, summing to 10 min.", "r²SCAN+U single point (32 atoms, 50 k-points, spin-polarised, light settings): 19 s on 16 vCPUs (Intel Xeon).", "r²SCAN+U relaxation (16 atoms, 75 k-points, spin-polarised, 6 steps): 16 s on 4 vCPUs (AMD EPYC 9R45).", "r²SCAN+U single point (16 atoms, 36 k-points, light settings): 12 s on 4 vCPUs (Intel Xeon Platinum 8488C).", "r²SCAN+U single point with band energies, 2 runs (16 atoms, 256 k-points, spin-polarised): 39 s (bands at 9 k-points) and 3.4 min (bands at 59 k-points) on 4 vCPUs.", "Together these used 64 vCPU-minutes."]}}